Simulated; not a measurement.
{"formula": "GdScGe", "space_group": "I4/mmm", "property": "optical response and colour of a metal", "method": {"name": "r²SCAN", "program": "dft", "known_error": "In our tests on 21 metals, its reflectance near 633 nm missed the measured one by 4 percentage points in the median, but by 19 to 28 in copper, TiN and AuAl₂, and in an earlier test by 38 in VN."}, "notes": ["The spectrum is that of independent particles, without local fields or spin–orbit coupling. The free electrons' damping isn't calculated, but taken as 0.1 eV. The transitions between bands are smeared by 0.1 eV, and their lifetimes, which would smooth peaks and dips, are left out.", "A reflectance is a flat surface's at normal incidence, and the colour is that of its mirror reflection in daylight. They and ε are means over polarisations. The film is free-standing and has that mean ε, and the sunlight is AM1.5G. The sphere is far smaller than the wavelength, and a value for a range is a mean over photon energy.", "These are the figures of the magnetic order that is given, and can change much with that order. The plasma energy and colour can be far off if the moments are false. r²SCAN misplaces the f levels of Gd, so the transitions from or to them are unreliable.", "The lowest plasmon is taken as the first energy at which ε₁ rises through zero with an ε₂ under 2, or under 5 if that zero is sharp. The strongest peak of energy loss can lie far higher. Over 8 eV ε₁ often grazes zero, so the plasmon can be many eV wide, and another zero could have counted. Its energy hasn't been tested against measurement.", "The remaining notes are on the crystal's structure and ground state.", "A real form can lie above another if it is made at high pressure or temperature. DFT can also misrank two forms, as r²SCAN puts rutile above anatase, and hcp Co above bcc.", "r²SCAN can choose the wrong magnetic order in a metal."], "caution": "The crystal's structure or ground state is in some doubt; see the notes after the results.", "structure": {"cell": {"a": 4.25, "c": 15.673}, "sites": [["Gd", "4e", 0, 0, 0.1782], ["Sc", "4c", 0, 0.5, 0], ["Ge", "4e", 0, 0, 0.3753]], "relaxed_in": "r²SCAN", "starting_structure": "a calculated one from the Materials Project"}, "values": {"unscreened_plasma_energy_of_free_electrons_eV": 2.23, "least_unscreened_plasma_energy_over_polarisations_eV": 1.47, "polarisation_of_plasmon_and_onset": "across c", "lowest_plasmon_eV": 14.56, "interband_onset_eV": null, "reflectance_percent": {"450 nm": 43, "550 nm": 48, "633 nm": 50, "650 nm": 49}, "permittivity_at_633_nm": {"ε1": 6.3, "ε2": 21}, "interband_ε2": {"0.5 eV": 18, "0.75 eV": 16, "1 eV": 14, "1.25 eV": 13, "1.5 eV": 15, "2 eV": 21, "3 eV": 11, "5 eV": 8.9}, "colour_CIELAB": {"L*": 75, "a*": 1, "b*": 5, "C*": 6}, "sunlight_absorbed_by_an_opaque_piece_percent": 54, "daylight_through_a_10_nm_film_percent": 28, "width_of_hyperbolic_range_eV": 0.0, "absorption_of_a_small_sphere_in_water_um2_per_um3": {"400 to 700 nm": 16, "700 to 1350 nm": 4.5}, "mean_interband_ε2_from_800_to_2500_nm": 15}, "ground_state": {"method": "r²SCAN", "program": "dft", "energy_above_hull_meV_per_atom": 21, "magnetic_order": "ferromagnetic"}, "notes_on_the_results": {"notes": ["The free electrons' plasma energy is 2.23 eV (2.5 across c and 1.5 along c). The plasmon is given for light polarised across c, where the crystal conducts best. That polarisation's ε₁ first rises through zero at 0.54 eV, but with an ε₂ of 18 that is too damped to count as a plasmon. The lowest zero that is sharp, or has little loss, is the plasmon at 14.56 eV.", "Up to 8 eV, the mean ε₂ of the transitions between bands has a local peak of 21 at 1.9 eV. For light polarised across c, the ε₂ of the transitions between bands is already over 1 at 0.3 eV, the lowest energy that is looked at, so no onset is given. A clear window, in which it stays under 1 just above the plasmon, is looked for only where the plasmon lies under 5 eV.", "At 633 nm, by axis, ε is 7.3 + 17i across c and 4.3 + 31i along c. Depending on the polarisation, it reflects 46% across c and 58% along c, a contrast of 13 points by the unrounded values.", "The absorption of a small sphere of it in water has no strong, clear peak between 0.5 and 5 eV, but rises to 50 μm² per μm³ by 5 eV. The sphere's plasmon needs ε₁ near −3.5 and a small ε₂.", "From 4.86 eV to 6.18 eV, ε₁ is negative for one polarisation and positive for another, and that is the widest of several such stretches. But to count as hyperbolic it has to be larger in size than ε₂ in both, and no such range is 0.05 eV wide. Within that stretch it comes nearest at 5.48 eV, where ε is −1.5 + 8.6i across c and 1.3 + 7.9i along c.", "The remaining notes are on the crystal's structure and ground state.", "The crystal lies 21 meV per atom above another structure of this formula, one from our own calculations in space group Pnma."]}, "run_times": {"this_property": ["r²SCAN single point with independent-particle optics (6 atoms, 800 k-points, 75 empty bands, spin-polarised): 23 min on 4 vCPUs (AMD EPYC)."]}}